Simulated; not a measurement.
{"formula": "Al2Se3", "space_group": "Cc", "property": "point defect", "of": {"defect": "Se on Al's site", "site": ["Al", "4a", 0.0314, 0.2525, 0.5026]}, "method": {"name": "DD-RSH-CAM supercell at one k-point, with the atoms held where r²SCAN+rVV10 left them after a search in PBEsol, and corrected for its size", "program": "VASP 6.6.1, with our DFT code for the band gap and the permittivities, and pydefect 0.10.1 for the correction"}, "notes": ["Charges from +3 to −3 were calculated, in a supercell of 50 atoms whose images lie 10.8 Å apart. There, at one mean-value k-point, away from Γ, VASP relaxed 31 defect structures with PBEsol, and then, with r²SCAN+rVV10, the best at each charge that the defect held. A relaxation stops, often at its first step in the second functional, once it is predicted to gain under 4 meV more in the first or 8 meV in the second, and that gain is counted. One that runs out of steps may have up to 50 meV left. The size correction (after Kumagai and Oba) uses a static permittivity of 7.6 to 8.9 by axis. Of two sites it is on the one that is lowest at a charge of +3, by 0.42 eV in PBEsol. Its other charges were started only there, and on another site its levels may differ.", "Only the nearest neighbours are listed, so longer bonds may be left out.", "The remaining notes are on the crystal's structure and ground state.", "A crystal with this formula and space group has been made, but this one began from another, predicted structure, and needn't have the same arrangement of atoms.", "The gap in r²SCAN+rVV10 is typically 20 to 30% too narrow, by our tests."], "caution": "Some of these results are doubtful; see the notes after them.", "structure": {"cell": {"a": 6.68, "b": 11.725, "c": 6.656, "beta": 108.64}, "sites": [["Al", "4a", 0, 0.0847, 0], ["Al", "4a", 0.0314, 0.2525, 0.5026], ["Se", "4a", 0.1352, 0.4152, 0.3644], ["Se", "4a", 0.1457, 0.2542, 0.8877], ["Se", "4a", 0.1586, 0.0792, 0.3837]], "relaxed_in": "r²SCAN+rVV10", "starting_structure": "a calculated one from the Alexandria database"}, "values": {"host_band_gap_eV": 3.47, "stable_charges": [3, 1, 0, -1, -2, -3], "transition_levels": [{"charges": "+3/+1", "above_valence_band_eV": 0.64, "below_conduction_band_eV": 2.83}, {"charges": "+1/0", "above_valence_band_eV": 0.78, "below_conduction_band_eV": 2.69}, {"charges": "0/-1", "above_valence_band_eV": 1.02, "below_conduction_band_eV": 2.44}, {"charges": "-1/-2", "above_valence_band_eV": 2.33, "below_conduction_band_eV": 1.14}, {"charges": "-2/-3", "above_valence_band_eV": 2.61, "below_conduction_band_eV": 0.86}]}, "ground_state": {"method": "r²SCAN+rVV10", "program": "our DFT code", "energy_above_hull_meV_per_atom": 5, "magnetic_order": "none"}, "notes_on_the_results": {"notes": ["VASP then ran DD-RSH-CAM on eight of the defect's structures and on the perfect cell, with the atoms held. Those are the states that were stable in r²SCAN or might become so, and the hybrid hasn't tested any other charge. The valence-band top is the perfect cell's highest level, moved by r²SCAN's step from its k-point to the true top, and the gap of 3.5 eV is DD-RSH-CAM's by our DFT code. DD-RSH-CAM's share of exact exchange falls from 100% at short range to 18% at long range, which is the inverse of the crystal's electronic permittivity, and is half way between at 0.4 Å.", "As the Fermi level rises through the gap, the defect's charge goes from +3 to +1, then 0, then −1, then −2, then −3. (+3/+1) lies 0.64 eV above the valence-band top and 2.83 eV below the conduction-band bottom. It takes more than one electron at once (negative U), and there the charge +2 lies 0.25 eV higher. (+1/0) lies 0.78 eV above the valence-band top and 2.69 eV below the conduction-band bottom. (0/−1) lies 1.02 eV above the valence-band top and 2.44 eV below the conduction-band bottom. (−1/−2) lies 2.33 eV above the valence-band top and 1.14 eV below the conduction-band bottom. (−2/−3) lies 2.61 eV above the valence-band top and 0.86 eV below the conduction-band bottom.", "Counting from the valence-band top, the study from r²SCAN+rVV10's energies, in HSE06's gap of 3.0 eV, has (+3/+1) at 0.08 eV; (+1/0) unsettled at 0.53 eV; (0/−1) at 1.04 eV; (−1/−2) at 2.02 eV; (−2/−3) at 2.31 eV. That puts (+3/+1) 2.89 eV, (0/−1) 1.93 eV, (−1/−2) 0.95 eV and (−2/−3) 0.66 eV below HSE06's conduction-band bottom. That study's energy at a charge of 0 isn't plain r²SCAN's, whose self-interaction tends to spread a carrier. The trapped hole's energy is taken from its orbital, as calculated in the same structure without that carrier.", "At a charge of +3, it has 2 Se at 2.39 to 2.43 Å, where Al had 4 Se at 2.32 to 2.44 Å (of which 2 Se are now 3.10 to 3.19 Å away), and one Se atom has moved 0.9 Å away from the defect's site, and two Se have formed a bond of 2.45 Å. At a charge of +1, it has 4 Se at 2.37 to 2.79 Å, where Al had 4 Se at 2.32 to 2.44 Å. At a charge of 0, with one unpaired electron and 85% of the atoms' spin on two Se, it has 3 Se at 2.36 to 2.79 Å, where Al had 4 Se at 2.32 to 2.44 Å (of which 1 Se is now 3.07 Å away), and lies 0.6 Å off the site. At a charge of −1, it has 3 Se at 2.37 to 2.80 Å, where Al had 4 Se at 2.32 to 2.44 Å (of which 1 Se is now 3.44 Å away), and lies 0.9 Å off the site. At a charge of −2, with one unpaired electron and 78% of the atoms' spin on two Se, it has 2 Se at 2.37 to 2.83 Å and 1 Al at 2.47 Å, where Al had 4 Se at 2.32 to 2.44 Å (of which 2 Se are now 3.22 to 3.47 Å away), and lies 1.3 Å off the site, and one Se atom has moved 1.0 Å away from the defect's site.", "At a charge of +2, DD-RSH-CAM leaves a force of 0.9 eV/Å, net of any in the perfect cell, on an atom of a localised state that misses being stable by 0.25 eV, so that state might gain up to some tenths of an eV by relaxing. With self-interaction taken out, the study in r²SCAN traps a hole 1.04 eV from the valence-band top, at a charge of 0. Methods can differ by half an eV or more on such a carrier, even on one structure.", "The remaining notes are on the crystal's structure and ground state.", "The crystal lies 5 meV per atom above another structure of this formula, one built by analogy with a form of GaCrSe₃, in space group Pnma."], "on_the_method": {"known_error": "This sort of defect wasn't checked systematically, but donors' levels deeper than 0.1 eV were 0.4 eV from measured ones on average, and anion vacancies' 0.2 eV."}}, "run_times": {"this_property": ["Our DFT code, r²SCAN DFPT permittivity and Born charges with their ground state (10 atoms, 4×4×4 k-mesh, further k-points of its own for the field's response): 52 s on 16 vCPUs (Intel Xeon).", "Our DFT code, RPA@r²SCAN dielectric matrix at one q-point with its ground state (10 atoms, 3 k-points, 1,030 empty bands, 150 eV screening cutoff): 31 s on 16 vCPUs (Intel Xeon).", "Our DFT code, DD-RSH-CAM single point (10 atoms, 36 k-points): 65 s on 16 vCPUs (Intel Xeon).", "Our DFT code, r²SCAN single point, 2 runs (10 atoms): 12 s (36 k-points) and 28 s (180 k-points) on 4 vCPUs (AMD EPYC).", "Our DFT code, r²SCAN single point with band energies (10 atoms, 36 k-points, bands at 97 k-points): 10 s on 16 vCPUs (AMD EPYC).", "Our DFT code, r²SCAN single point with band energies, 2 runs (10 atoms): 12 s (36 k-points, bands at 11 k-points) and 21 s (80 k-points, bands at 4 k-points) on 4 vCPUs.", "Our DFT code, HSE06 single point (10 atoms, 36 k-points): 47 s on 16 vCPUs (Intel Xeon).", "Our DFT code, r²SCAN DFPT Γ-point phonons, permittivity and Born charges with their ground state (10 atoms, 4×4×4 k-mesh, further k-points of its own for the field's response): 72 s on 16 vCPUs (Intel Xeon).", "pydefect, finite-size charge corrections, 44 runs: 2 to 3 s each on 4 vCPUs (AMD EPYC), summing to 1.7 min.", "Its runs, timed or not, include those on the perfect crystal, and the semilocal search for the defect's structures."]}}